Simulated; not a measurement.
{"fragment": "H2O", "formula": "H2O", "covered_by": "Cl*, 10 in the cell, or 8.9 a nm²", "face": "Mo(110)", "about": "Part of a network of reactions for the thermal atomic layer deposition of Mo on itself. The slab was cut from the crystal at rev-vdW-DF2's lattice (a = 3.149 Å), and is 6.7 Å thick, with its lowest 50% of atoms held. In rev-vdW-DF2's tests of this slab with Cl, CO and an adatom, a finer k-mesh than the energies' moved an energy of adsorption by up to 0.03 eV (1.5%), a wider cell (where the site was the same) by 0.02 eV (0.8%), and more held layers by 0.02 eV (0.9%), where the percentages are of those energies' mean size. ", "method": "Plane-wave PAW DFT in our DFT code. rev-vdW-DF2 made the structures and vibrations, from starts that learned potentials proposed, and r²SCAN+rVV10, optB88-vdW and RPBE are single points on those structures. optB88-vdW is close kin to rev-vdW-DF2, so their agreement shows little. RPBE has no dispersion, so it binds large fragments too weakly, to the slab and to each other. A star marks what is adsorbed. Energies are electronic, with no zero-point energy unless they say so. PET-MAD ran with D3 dispersion. The slab is Mo64, with its lowest 32 atoms held, in a cell of 1.12 nm² by 25 Å, with a dipole correction. Its k-mesh is 2×2 shifted for structures and 3×3 for energies, which are extrapolated from a Gaussian smearing of 0.2 eV. Each energy had a search for lower electronic states. rev-vdW-DF2's also tested for a magnet, and the other methods have spin only where it found one. In a bond or a structure the slab's atoms are marked (s) and the layer's (l), and z is from the slab's highest atom under the layer alone. Atoms count as bonded within 1.22 times the sum of their covalent radii plus 0.1 Å, and hollows of different stacking aren't told apart. Wavenumbers are with the slab held still, so by the reduced mass the stretch of a bond to one of its atoms is too low, by up to about half where that atom is much the lighter. The layer is held still too, so the stretch of a heavy atom's bond to one of its light atoms can be several times too low. The layer's copies are spectators, and whatever the equation names is added to them. Every structure has that same count, which stay whole on the slab but are arranged anew, and its energy is taken against the layer alone, as its own search arranged it, which needn't be the lowest way. What is added can squeeze the spectators into the rest of a small cell, which can cost more than on a wide face at this coverage. Only a metal atom that is added, bare or in a complex, may bond to spectators, and not if one of its ligands is their like. Any other bond to one counts as another species, and so as another step. Whether such a layer would form, or last at a process's temperature, isn't tested here.", "the_layer_alone_in_rev-vdW-DF2": {"copies_by_their_bonds": {"Cl to 3 Mo": 10}}, "known_errors": ["Against 9 binding energies of H, O and small molecules on Ru, Rh and Ir, derived from measurements, the mean absolute error was 0.33 eV (29% of the mean size) in rev-vdW-DF2, 0.49 (43%) in r²SCAN+rVV10, 0.33 (29%) in optB88-vdW and 0.29 (25%) in RPBE. In rev-vdW-DF2, all of them were too strong. RPBE's error is mostly that of NH₃ and two alkanes, which it binds too weakly or not at all. In rev-vdW-DF2, 7 differences between them of over 0.2 eV (0.61 on average) were 25% off, and 100% had the right sign. So rev-vdW-DF2 missed our pass mark (0.2 eV and 25%, with differences under 50% off and 85% right in sign). Trends between faces are barely tested. No measured case had a halogen, a precursor or a large ligand, or was on Mo or a compound.", "That check is of clean faces. Among spectators only two values were checked, water's binding among O on Ru and CO's barrier to burning among O on Rh (with 0.44 of a layer, against the measured 0.5), and the mean absolute error was 0.18 eV (20% of the mean size) in rev-vdW-DF2, 0.33 (37%) in r²SCAN+rVV10, 0.18 (21%) in optB88-vdW and 0.27 (30%) in RPBE. These are too few for a pass.", "A lower arrangement may exist. A fragment that is no step's reactant has seldom had such a start.", "Of 161 random states and tops on covered faces, a search twice as long from another seed found one lower by over 0.1 eV for 29 (18%), by 1.12 eV at most, and only a higher one for 25. It found one for 1 of the 2 that had none.", "In 14 random cases with no spin in the narrower cells, VASP's r²SCAN+rVV10 gave the saddles' heights over their two ends within 0.008 eV of this program's on average (1.0% of their mean size), and 0.04 eV at worst."], "search": "The learned potential PET-MAD relaxed 72 starts, and then 32 changes to the lowest. Another learned potential relaxed the lowest again. DFT relaxed 5 of the proposed structures.", "reaction": "H2O(g) → H2O*", "its_energy_eV": {"covered": {"rev-vdW-DF2": -0.16, "r²SCAN+rVV10": -0.2, "optB88-vdW": -0.19, "RPBE": 0.08, "range": "0.28 eV, 178% of their mean size (0.04 eV without RPBE)", "signs": "differ, but only by RPBE's"}, "clean": {"rev-vdW-DF2": -0.68, "r²SCAN+rVV10": -0.79, "optB88-vdW": -0.69, "RPBE": -0.29}}, "rise_from_the_clean_face_eV": {"rev-vdW-DF2": 0.53, "r²SCAN+rVV10": 0.59, "optB88-vdW": 0.5, "RPBE": 0.37, "range": "0.22 eV, 44% of their mean size (0.09 eV without RPBE)", "signs": "agree"}, "in_rev-vdW-DF2": {"bonded": "it lies clear of the slab", "bonded_on_the_clean_face": "O to 1 Mo", "bonds_to_the_slab_Å": "none, and the nearest contact is 3.98 Å", "own_bonds_Å": {"O1–H2": 0.97, "O1–H3": 0.97}, "bader_charge_e": -0.01, "bader_charges_e": {"O1": -1.09, "H2": 0.54, "H3": 0.54}, "work_function_eV": {"the_layer_alone": 4.63, "with_it": 4.43}, "wavenumbers_cm-1": "39 66 69 82 123 179 1588 3635 3751", "to_the_nearest_spectators_Å": ["H3–Cl(l) 2.60", "H3–Cl(l) 2.96", "O1–Cl(l) 3.26"], "structure_Å": "O1 0.00 0.00 3.93; H2 -0.16 0.49 4.75; H3 0.67 0.53 3.46; Cl(l) 2.56 1.02 1.75; Cl(l) -0.01 2.84 1.75; Cl(l) -1.65 -1.70 1.69"}, "notes": ["H2O* is bound differently on the clean face (O to 1 Mo), so the two faces' values are of unlike states."], "run_times": ["a search for a fragment's layers with the learned potential PET-MAD (80 atoms): 1,005 s on 16 vCPUs (AMD EPYC).", "anneals by molecular dynamics, and relaxations with a learned potential, and not DFT (74 atoms): 76 s on one shared H100.", "relaxations with a learned potential, and not DFT, 2 runs (74 to 77 atoms): 1 to 2 s each on one shared H100.", "rev-vdW-DF2 relaxation of a slab in our DFT code, 10 runs (74 to 77 atoms): 46 to 1,251 s each on 16 vCPUs (AMD EPYC, Intel Xeon).", "rev-vdW-DF2 single point on a slab in our DFT code, with a search for lower electronic states, 4 runs (74 to 77 atoms): 24 to 526 s each on 16 vCPUs (AMD EPYC).", "a search for a fragment's poses with the learned potential PET-MAD (67 atoms): 46 s on 16 vCPUs (AMD EPYC).", "a search for a fragment's poses among spectators with the learned potential PET-MAD (77 atoms): 339 s on 16 vCPUs (AMD EPYC).", "r²SCAN+rVV10 single point on a slab in our DFT code, with a search for lower electronic states, 2 runs (74 to 77 atoms): 152 to 667 s each on 16 vCPUs (AMD EPYC, Intel Xeon).", "optB88-vdW single point on a slab in our DFT code, with a search for lower electronic states, 2 runs (74 to 77 atoms): 42 to 89 s each on 16 vCPUs (AMD EPYC, Intel Xeon).", "RPBE single point on a slab in our DFT code, with a search for lower electronic states, 2 runs (74 to 77 atoms): 41 to 73 s each on 16 vCPUs (AMD EPYC, Intel Xeon).", "rev-vdW-DF2 force constants of an adsorbate by finite differences in our DFT code (77 atoms): 386 s on 16 vCPUs (Intel Xeon)."]}